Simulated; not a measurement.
{"formula": "Hf2TeS6", "space_group": "C2/m", "property": "point defect", "of": {"defect": "S vacancy", "site": ["S", "4i", 0.4932, 0, 0.7389]}, "method": {"name": "HSE06 supercell at one k-point, with the atoms held where r²SCAN+rVV10 left them after a search in PBEsol, and corrected for its size", "program": "VASP 6.6.1, with our DFT code for the band gap and the permittivities, and pydefect 0.10.1 for the correction", "known_error": "Seven anion vacancies' levels were 0.5 eV from measured ones on average."}, "notes": ["Charges from +2 to −2 were calculated, in a supercell of 54 atoms whose images lie 11.0 Å apart. There, at one mean-value k-point, away from Γ, VASP relaxed 15 defect structures with PBEsol, and then, with r²SCAN+rVV10, the best at each charge that the defect held. A relaxation stops, often at its first step in the second functional, once it is predicted to gain under 4 meV more in the first or 8 meV in the second, and that gain is counted. One that runs out of steps may have up to 50 meV left. The size correction (after Kumagai and Oba) uses a static permittivity of 5 to 137 by axis. Of three sites it is on the one that is lowest at a charge of +2, by 0.42 and 1.07 eV in PBEsol. Its other charges were started only there, and on another site its levels may differ.", "The remaining notes are on the crystal's structure and ground state.", "The gap in r²SCAN+rVV10 is typically 20 to 30% too narrow, by our tests."], "caution": "Some of these results are doubtful; see the notes after them.", "values": {"host_band_gap_eV": 1.75, "stable_charges": [2, 0, -1, -2], "transition_levels": [{"charges": "+2/0", "above_valence_band_eV": 0.76, "below_conduction_band_eV": 1.0}, {"charges": "0/-1", "above_valence_band_eV": 1.53, "below_conduction_band_eV": 0.23}, {"charges": "-1/-2", "above_valence_band_eV": 1.56, "below_conduction_band_eV": 0.19}]}, "structure": {"cell": {"a": 16.123, "b": 3.676, "c": 7.354, "beta": 102.36}, "sites": [["Hf", "4i", 0.3307, 0, 0.6625], ["Te", "2a", 0, 0, 0], ["S", "4i", 0.1673, 0, 0.0951], ["S", "4i", 0.1698, 0, 0.5785], ["S", "4i", 0.4932, 0, 0.7389]], "relaxed_in": "r²SCAN+rVV10", "starting_structure": "a calculated one from the Alexandria database"}, "ground_state": {"method": "r²SCAN+rVV10", "program": "our DFT code", "energy_above_hull_meV_per_atom": 71, "magnetic_order": "none"}, "notes_on_the_results": {"notes": ["VASP then ran HSE06 on five of the defect's structures and on the perfect cell, with the atoms held. Those are the states that were stable in r²SCAN or might become so, and the hybrid hasn't tested any other charge. The valence-band top is the perfect cell's highest level, moved by r²SCAN's step from its k-point to the true top, and the gap of 1.8 eV is HSE06's by our DFT code. These values leave out spin–orbit coupling, which hardly changes the ground state's gap.", "As the Fermi level rises through the gap, the defect's charge goes from +2 to 0, then −1, then −2. (+2/0) lies 0.76 eV above the valence-band top and 1.00 eV below the conduction-band bottom. It takes more than one electron at once (negative U), and there the charge +1 lies 0.18 eV higher. (0/−1) lies 1.53 eV above the valence-band top and 0.23 eV below the conduction-band bottom. (−1/−2) lies 1.56 eV above the valence-band top and 0.19 eV below the conduction-band bottom.", "Counting from the valence-band top, the study from r²SCAN+rVV10's energies, in the same gap, has (+2/0) at 0.62 eV; (0/−1) at 1.34 eV; (−1/−2) at 1.40 eV.", "At a charge of +2, its nearest Hf (at first 2.56 Å away) moves about 0.45 Å outwards, and its 2 nearest Te (at first 2.64 Å away) move about 0.05 Å outwards. At a charge of 0, its nearest Hf (at first 2.56 Å away) moves about 0.25 Å outwards, and its 2 nearest Te (at first 2.64 Å away) move by up to 0.4 Å inwards. At a charge of −1, with one unpaired electron and 60% of the atoms' spin on two Te, its nearest Hf (at first 2.56 Å away) moves about 0.2 Å outwards, and its 2 nearest Te (at first 2.64 Å away) move about 0.35 Å inwards. At a charge of −2, its nearest Hf (at first 2.56 Å away) moves by under 0.05 Å on average, and its 2 nearest Te (at first 2.64 Å away) move about 0.4 Å inwards.", "That near the conduction-band bottom, and at so high a charge, (−1/−2) may not lie in the gap at all, given the error of the correction for the cell's size.", "The charge −1 is stable by only 0.02 eV, which is within this method's error, so it may not be stable at all."]}, "run_times": {"this_property": ["Our DFT code, r²SCAN single point, 2 runs (9 atoms): 9 s (36 k-points) and 13 s (200 k-points) on 4 vCPUs (AMD EPYC).", "Our DFT code, r²SCAN single point with band energies, 3 runs (9 atoms, 36 k-points): from 11 s (bands at 25 k-points) to 22 s (bands at 110 k-points) on 4 vCPUs (AMD EPYC), summing to 48 s.", "Our DFT code, HSE06 single point with band energies (9 atoms, 80 k-points, bands at 4 k-points): 97 s on 16 vCPUs (AMD EPYC).", "Our DFT code, r²SCAN single point with band energies (9 atoms, 96 k-points, bands at 4 k-points): 18 s on 4 vCPUs (Intel Xeon).", "Our DFT code, r²SCAN DFPT Γ-point phonons, permittivity and Born charges with their ground state (9 atoms, 80 k-points, further k-points of its own for the field's response): 38 s on 16 vCPUs (AMD EPYC).", "Our DFT code, r²SCAN DFPT Γ-point phonons with their ground state (9 atoms, 288 k-points): 74 s on 16 vCPUs (Intel Xeon).", "pydefect, finite-size charge corrections, 20 runs: 3 to 4 s each on 4 vCPUs, summing to 66 s.", "Its runs, timed or not, include those on the perfect crystal, and the semilocal search for the defect's structures."]}}